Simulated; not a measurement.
{"material": "amorphous SiO₂/largely crystalline HfO₂ with an oxide layer of 75% Zr and 25% P", "family": "dipole layers between amorphous silica and largely crystalline hafnia", "design": {"dopant": "P", "codopant": "Zr", "share": 75}, "added_cations_1e14_per_cm2": {"P": 1.81, "Zr": 5.44}, "method": "Learned potentials made this structure. NEP89 quenched the two films, and PET-MAD relaxed them, and then, with every mass set to 25 u, melted the middle of the stack at 5000 K, held it at 3200 K for 4.5 ps, cooled it to 1400 K in 9 ps and then to 100 K, and relaxed it. r²SCAN at 500 eV (PAW, Γ point, dipole correction) then relaxed it for up to 12 steps, towards 0.12 eV/Å. Atoms tagged 0 stayed where the potentials put them, and those tagged 2 moved as one body. The undoped stacks' and crystalline oxides' values were calculated beforehand in the DFT code, with the same PAW files. A threshold shift is the vacuum step of a blank, which is the same stack with a layer of HfO₂, less this stack's. In trials with P alone, no chain of bonds joined the silica to the hafnia in 3 of 16 cells. The shift of such a cell is that of two separate faces with the oxide between them, and not of a bonded gate stack.", "check_against_measurements": "This method missed its check: for six elements, differences between mean shifts were 0.32 V off, where 0.25 was allowed and predicting no change gives 0.44. That supports a large change's direction, and not its size. The other quantities are unchecked. No measured shift was compared for P. No measured shift was compared for Zr.", "limits": "There is no silicon channel, gate metal or fixed charge, and the layer was put at the interface by hand. The potentials have no explicit long-range electrostatics. PET-MAD's energies favour large dipoles more than r²SCAN's do, so it probably exaggerates differences between layers. The slab's free faces can set its gap. The melt's height is fixed by an assumed volume for each oxide, which the added thickness mostly repeats.", "note": "This is one small glass. Its step scatters from glass to glass by 0.6 to 1.2 V, depending on the layer, so only the mean of many is a prediction. A state's shares are as the DFT code divides it among the atoms, and another division would give other shares.", "zero_of_the_shifts": "The blank only adds HfO₂ to HfO₂, which should shift nothing, yet its vacuum step lies 0.26 ± 0.05 V from that of the stack with no layer, for an unknown cause. So the zero of these shifts is unsure by about that much, and those from the blank were mostly more negative than the measured ones. This layer's mean shift is negative from the blank and positive from the stack with no layer, so the calculation doesn't show which way it moves a threshold.", "threshold_shift_of_all_cells_V": {"mean": -0.114, "standard_error": 0.075, "cells": 125, "mean_from_the_stack_with_no_layer": 0.138}, "r2SCAN": {"vacuum_step_hafnia_less_silica_eV": -1.802, "slab_gap_eV": 4.27, "highest_filled_state_shares": {"Si": 0.0, "O": 0.95, "Hf": 0.05, "Zr": 0.0, "P": 0.0}, "lowest_empty_state_shares": {"Si": 0.01, "O": 0.3, "Hf": 0.04, "Zr": 0.65, "P": 0.01}, "threshold_shift_V": -0.503, "largest_force_left_eV_per_angstrom": 0.061, "dopants": {"P": {"effective_coordination_number": 3.95, "oxygen_bond_angstrom": 1.537, "share_of_its_oxygens_on_Si": 0.38, "share_of_its_oxygens_on_Hf": 0.0}, "Zr": {"effective_coordination_number": 5.29, "oxygen_bond_angstrom": 2.078, "share_of_its_oxygens_on_Si": 0.29, "share_of_its_oxygens_on_Hf": 0.57}}, "Si_O_Si_bridges": 39, "oxygens_on_one_Si": 18, "O_O_bonds": 0}, "structure_from_the_learned_potentials": {"cell_angstrom": [10.5, 10.5, 29.0], "elements": "Si O Si Si Si O O Si O O Si O O O O O Si O Si O O O O Si O Si Si O O O O Si O O O Si Si Si O O O Si Si Si Si O Si O O O O O O Si O O Si O O O O O O O O O Si O O Si O O Hf Hf O O O O Hf O Hf O O O O O O O Hf O O O O Hf Hf O O O Hf Hf O O Hf Hf O O O Hf O O O O O O O Hf Hf O Hf O O O O O O O O Hf O Hf O Hf Hf O O Hf O Hf O Hf O Hf Hf O O O O O O Zr O Zr O O O P Zr Zr Zr O O Zr O O O O O P O", "tags": "0001010000011000011101010110001101000011101101101010110000110100111010112122212111221112112122221221222122112211222122111122111212112112212211111111111111111111111111111", "positions_angstrom": [[4.517, 4.554, 5.996], [3.075, 4.313, 6.689], [4.161, 9.939, 6.013], [0.068, 7.717, 11.632], [8.043, 7.101, 6.079], [4.431, 8.987, 11.567], [4.951, 3.144, 5.34], [3.866, 0.668, 8.494], [1.1, 3.578, 8.356], [8.564, 9.489, 8.445], [5.426, 1.963, 6.357], [7.355, 8.534, 10.761], [5.88, 3.075, 14.032], [9.339, 2.092, 8.084], [1.422, 2.11, 6.249], [8.844, 5.83, 5.482], [1.598, 0.598, 6.83], [7.09, 0.097, 19.334], [4.51, 0.062, 11.492], [0.246, 8.592, 12.976], [9.036, 8.365, 6.141], [7.722, 4.746, 12.98], [6.899, 2.22, 6.922], [10.07, 4.146, 14.62], [2.257, 0.732, 8.308], [8.597, 6.087, 13.192], [8.543, 9.335, 10.055], [7.51, 6.721, 7.576], [4.508, 1.939, 7.71], [8.569, 0.456, 6.188], [1.399, 4.403, 11.208], [2.299, 5.697, 11.501], [5.689, 4.797, 7.103], [5.729, 3.975, 11.432], [2.621, 10.382, 5.794], [6.006, 6.187, 7.875], [9.541, 4.578, 6.198], [8.461, 1.982, 6.703], [5.571, 6.45, 12.029], [5.881, 5.885, 9.45], [9.976, 8.705, 10.48], [9.264, 9.726, 6.977], [6.663, 3.554, 12.707], [5.201, 5.436, 10.855], [1.624, 3.633, 6.803], [1.216, 1.925, 12.112], [2.342, 1.555, 13.267], [5.227, 0.574, 5.542], [9.511, 6.482, 11.918], [0.638, 4.596, 5.939], [4.334, 0.685, 10.022], [5.017, 7.252, 7.154], [3.61, 5.493, 10.584], [7.343, 9.43, 18.21], [9.304, 4.631, 7.831], [4.519, 5.859, 5.005], [5.155, 7.275, 5.528], [0.322, 10.137, 7.022], [7.64, 7.303, 13.59], [3.579, 0.833, 12.524], [6.736, 7.377, 5.144], [7.192, 6.191, 16.177], [4.384, 8.617, 5.107], [4.37, 9.854, 7.653], [1.455, 7.038, 11.134], [9.892, 3.219, 10.348], [0.383, 3.273, 11.67], [8.979, 3.137, 5.681], [2.65, 5.632, 13.067], [10.008, 3.449, 8.716], [2.996, 2.84, 14.019], [10.132, 3.629, 13.081], [3.709, 2.979, 22.475], [1.788, 6.875, 19.78], [8.952, 1.568, 21.989], [3.711, 1.607, 23.949], [1.962, 4.097, 22.172], [3.887, 0.221, 20.046], [0.21, 2.983, 22.47], [1.923, 2.735, 18.445], [5.11, 2.489, 15.831], [8.936, 3.567, 15.6], [5.458, 1.569, 21.989], [3.707, 6.867, 23.92], [0.082, 5.622, 20.025], [2.0, 10.487, 18.083], [7.214, 7.878, 20.416], [1.964, 9.354, 22.161], [5.495, 7.079, 19.634], [5.014, 5.324, 18.991], [7.21, 4.428, 23.993], [0.219, 8.203, 20.304], [3.706, 4.425, 23.995], [0.213, 8.237, 22.441], [5.458, 5.575, 23.559], [8.958, 4.094, 22.178], [7.372, 10.148, 16.714], [3.716, 9.663, 23.979], [8.962, 0.313, 23.567], [6.137, 8.256, 12.36], [5.458, 4.095, 22.183], [0.212, 4.427, 23.988], [7.212, 8.234, 22.445], [3.764, 3.86, 18.529], [0.209, 6.867, 23.913], [5.455, 6.822, 21.967], [1.888, 6.641, 15.61], [8.938, 6.925, 19.847], [5.467, 9.352, 22.164], [1.962, 6.827, 21.963], [3.463, 8.244, 16.868], [2.216, 5.266, 18.661], [7.207, 1.609, 23.95], [0.214, 9.665, 23.979], [0.212, 1.608, 23.94], [0.237, 9.572, 18.522], [3.714, 8.235, 22.442], [7.207, 6.867, 23.921], [7.911, 4.72, 17.202], [3.654, 7.705, 20.165], [0.985, 4.137, 15.373], [9.09, 8.363, 15.395], [8.954, 6.824, 21.964], [7.216, 9.664, 23.984], [7.747, 5.608, 19.013], [3.758, 2.826, 20.344], [0.66, 9.293, 16.186], [1.961, 5.575, 23.552], [9.122, 3.034, 18.185], [7.207, 2.981, 22.476], [0.069, 2.906, 20.337], [8.503, 1.619, 16.601], [8.959, 5.575, 23.554], [9.417, 0.58, 18.065], [8.778, 8.542, 18.411], [5.465, 0.313, 23.568], [1.966, 1.571, 21.987], [9.032, 1.647, 19.85], [8.962, 9.352, 22.162], [1.965, 0.313, 23.565], [7.233, 2.525, 20.339], [2.2, 1.224, 19.84], [5.476, 1.374, 19.86], [6.174, 8.285, 18.041], [6.133, 0.286, 11.987], [4.235, 6.405, 15.208], [0.329, 0.341, 20.099], [0.91, 7.623, 18.061], [5.833, 8.855, 14.281], [10.238, 9.901, 14.396], [2.983, 8.648, 14.569], [7.046, 8.109, 15.544], [8.304, 0.425, 10.64], [3.905, 3.947, 16.425], [8.342, 10.422, 13.079], [7.64, 0.724, 12.017], [2.696, 10.106, 16.113], [2.808, 4.716, 14.779], [0.406, 4.119, 18.699], [4.907, 2.199, 18.119], [1.656, 0.52, 14.365], [0.008, 7.151, 16.265], [9.526, 1.086, 15.1], [9.857, 5.527, 17.334], [6.876, 2.889, 16.726], [4.235, 0.762, 15.811], [7.621, 2.255, 12.204], [3.248, 7.499, 15.535], [9.673, 5.779, 14.456]]}, "structure_after_r2SCAN": {"cell_angstrom": [10.5, 10.5, 29.0], "elements": "Si O Si Si Si O O Si O O Si O O O O O Si O Si O O O O Si O Si Si O O O O Si O O O Si Si Si O O O Si Si Si Si O Si O O O O O O Si O O Si O O O O O O O O O Si O O Si O O Hf Hf O O O O Hf O Hf O O O O O O O Hf O O O O Hf Hf O O O Hf Hf O O Hf Hf O O O Hf O O O O O O O Hf Hf O Hf O O O O O O O O Hf O Hf O Hf Hf O O Hf O Hf O Hf O Hf Hf O O O O O O Zr O Zr O O O P Zr Zr Zr O O Zr O O O O O P O", "tags": "0001010000011000011101010110001101000011101101101010110000110100111010112122212111221112112122221221222122112211222122111122111212112112212211111111111111111111111111111", "positions_angstrom": [[4.517, 4.554, 5.996], [3.075, 4.313, 6.689], [4.161, 9.939, 6.013], [0.126, 8.157, 11.576], [8.043, 7.101, 6.079], [4.359, 9.311, 11.633], [4.951, 3.144, 5.34], [3.866, 0.668, 8.494], [1.1, 3.578, 8.356], [8.564, 9.489, 8.445], [5.426, 1.963, 6.357], [7.33, 8.794, 10.757], [6.059, 3.44, 13.947], [9.339, 2.092, 8.084], [1.422, 2.11, 6.249], [8.844, 5.83, 5.482], [1.598, 0.598, 6.83], [7.157, 0.698, 19.04], [4.521, 0.373, 11.507], [0.341, 8.957, 12.959], [9.036, 8.365, 6.141], [7.803, 5.118, 12.713], [6.899, 2.22, 6.922], [10.118, 4.647, 14.512], [2.257, 0.732, 8.308], [8.617, 6.492, 13.013], [8.502, 9.602, 10.036], [7.51, 6.721, 7.576], [4.508, 1.939, 7.71], [8.569, 0.456, 6.188], [1.17, 4.909, 10.936], [2.198, 6.088, 11.297], [5.689, 4.797, 7.103], [5.65, 4.225, 11.406], [2.621, 10.382, 5.794], [6.006, 6.187, 7.875], [9.541, 4.578, 6.198], [8.461, 1.982, 6.703], [5.431, 6.706, 11.983], [5.888, 6.007, 9.454], [9.986, 9.22, 10.537], [9.264, 9.726, 6.977], [6.737, 3.901, 12.572], [5.112, 5.662, 10.82], [1.624, 3.633, 6.803], [1.362, 2.414, 11.945], [2.422, 2.05, 13.142], [5.227, 0.574, 5.542], [9.549, 6.929, 11.774], [0.638, 4.596, 5.939], [4.356, 0.836, 9.992], [5.017, 7.252, 7.154], [3.538, 5.751, 10.463], [7.446, 10.054, 17.915], [9.304, 4.631, 7.831], [4.519, 5.859, 5.005], [5.155, 7.275, 5.528], [0.322, 10.137, 7.022], [7.608, 7.643, 13.46], [3.668, 1.295, 12.468], [6.736, 7.377, 5.144], [7.116, 6.662, 16.009], [4.384, 8.617, 5.107], [4.37, 9.854, 7.653], [1.483, 7.508, 10.961], [9.852, 3.339, 10.34], [0.394, 3.667, 11.561], [8.979, 3.137, 5.681], [2.472, 5.983, 12.874], [10.008, 3.449, 8.716], [3.038, 3.334, 13.913], [10.248, 4.032, 13.019], [3.853, 3.666, 22.139], [1.937, 7.515, 19.448], [9.096, 2.256, 21.653], [3.855, 2.294, 23.613], [2.106, 4.784, 21.836], [3.994, 0.85, 19.813], [0.354, 3.67, 22.134], [2.008, 3.354, 18.128], [5.157, 2.964, 15.69], [8.906, 4.14, 15.424], [5.601, 2.256, 21.653], [3.851, 7.554, 23.584], [0.224, 6.264, 19.721], [2.124, 11.06, 17.821], [7.374, 8.585, 20.078], [2.108, 10.041, 21.825], [5.699, 7.626, 19.33], [5.152, 5.899, 18.616], [7.353, 5.115, 23.657], [0.36, 8.863, 19.982], [3.85, 5.112, 23.659], [0.356, 8.924, 22.105], [5.601, 6.262, 23.223], [9.102, 4.781, 21.842], [7.438, 10.788, 16.436], [3.859, 10.35, 23.643], [9.106, 1.0, 23.231], [6.065, 8.5, 12.29], [5.601, 4.782, 21.847], [0.355, 5.115, 23.652], [7.356, 8.921, 22.109], [3.841, 4.486, 18.232], [0.352, 7.554, 23.577], [5.599, 7.509, 21.631], [1.895, 7.166, 15.379], [9.081, 7.556, 19.511], [5.61, 10.039, 21.828], [2.105, 7.514, 21.627], [3.536, 8.73, 16.584], [2.333, 5.894, 18.339], [7.35, 2.296, 23.614], [0.357, 10.352, 23.643], [0.355, 2.295, 23.604], [0.332, 10.199, 18.234], [3.857, 8.922, 22.106], [7.35, 7.555, 23.585], [7.868, 5.269, 17.083], [3.834, 8.28, 19.81], [0.981, 4.659, 15.374], [9.076, 8.903, 15.175], [9.097, 7.511, 21.628], [7.36, 10.351, 23.648], [7.71, 6.293, 18.858], [3.879, 3.481, 20.032], [0.656, 9.876, 15.975], [2.105, 6.262, 23.216], [9.228, 3.674, 17.925], [7.35, 3.668, 22.14], [0.209, 3.57, 20.018], [8.554, 2.21, 16.336], [9.103, 6.262, 23.218], [9.513, 1.208, 17.787], [8.886, 9.175, 18.083], [5.608, 1.0, 23.232], [2.109, 2.258, 21.651], [9.17, 2.308, 19.545], [9.106, 10.039, 21.826], [2.109, 1.0, 23.229], [7.354, 3.169, 19.998], [2.319, 1.857, 19.527], [5.588, 1.98, 19.564], [6.322, 8.861, 17.69], [6.142, 0.603, 11.96], [4.211, 6.902, 14.877], [0.447, 0.999, 19.8], [0.986, 8.217, 17.77], [5.82, 9.26, 14.158], [10.232, 10.436, 14.185], [2.971, 9.159, 14.304], [7.054, 8.583, 15.418], [8.165, 0.718, 10.445], [4.02, 4.515, 16.164], [8.44, 10.813, 12.877], [7.626, 1.063, 11.857], [2.753, 10.611, 15.867], [2.797, 5.226, 14.629], [0.513, 4.763, 18.37], [4.882, 2.72, 17.834], [1.677, 1.032, 14.196], [0.021, 7.733, 16.019], [9.561, 1.671, 14.827], [9.78, 6.222, 17.172], [6.908, 3.43, 16.623], [4.292, 1.23, 15.574], [7.635, 2.591, 12.017], [3.254, 8.009, 15.253], [9.711, 6.256, 14.269]]}, "run_times": ["melt and quench of 2 cells with the learned potential PET-MAD, 64 runs (169 atoms): 2,249 to 5,240 s each on 4 vCPUs (AMD EPYC, Intel Xeon).", "r²SCAN relaxation, 126 runs (169 atoms): 118 to 813 s each on 16 vCPUs (AMD EPYC, Intel Xeon).", "HSE06 single point, 3 runs (169 atoms): 500 to 731 s each on 16 vCPUs (AMD EPYC)."]}